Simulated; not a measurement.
{"formula": "Rb2ZrF6", "space_group": "P-3m1", "property": "the optical frequencies, with the atoms that move in each", "method": {"name": "lattice dynamics at Γ, starting from the crystal as relaxed in vdW-DF3-opt2", "program": "VASP 6.6.1", "run_in": "vdW-DF3-opt2", "as_run": ["VASP calculated the vibrations at Γ from displacements in vdW-DF3-opt2, for the relaxed crystal."], "in_general": "The harmonic frequencies at the zone centre of the primitive cell are calculated in the ground state's own method and magnetic order, for a metal or an insulator. They leave out the longitudinal shift, anharmonicity and the rest of the zone, so they can't show that a crystal is stable. Against 15 or more crystals' measurements, r²SCAN's and HSE06's highest frequency was typically 2 or 3% off, more if soft. Our DFT code gives the force constants, or VASP the forces on displaced atoms, from which our own scripts take them. The scripts impose the crystal's symmetry and the acoustic sum rule, and find the modes."}, "notes": ["VASP calculated the vibrations at Γ from displacements in vdW-DF3-opt2, for the relaxed crystal."], "structure": {"cell": {"a": 6.099, "c": 4.746}, "sites": [["Rb", "2d", "1/3", "2/3", 0.2987], ["Zr", "1a", 0, 0, 0], ["F", "6i", 0.1603, 0.8397, 0.7677]], "relaxed_in": "vdW-DF3-opt2", "starting_structure": "a measured one from the Crystallography Open Database"}, "values": {"lowest_optical_vibration_at_Γ_in_cm⁻¹": 41, "highest_vibration_at_Γ_without_the_longitudinal_shift_in_cm⁻¹": 569}, "notes_on_the_results": {"notes": ["Optical vibrations at Γ in cm⁻¹, each with the element that has the largest share of its kinetic energy: 41 (100% F), 77 (×2, 85% F), 77 (100% Rb), 89 (×2, 85% Rb), 90 (54% Rb), 94 (×2, 53% Rb), 145 (×2, 100% F), 150 (100% F), 161 (66% F), 212 (×2, 64% F), 227 (×2, 100% F), 247 (100% F), 457 (×2, 100% F), 486 (77% F), 494 (×2, 71% F), 569 (100% F). In a polar crystal these are the transverse frequencies.", "Each element's frequency in cm⁻¹, if one of its atoms moved in every primitive cell, all in step, with the other atoms held, as a root mean square over sites and directions: Rb 78, Zr 284 and F 298. The root mean square of all the frequencies at Γ, with the three acoustic ones as zero, is 263 cm⁻¹."]}, "run_times": {"this_calculation": ["VASP, vdW-DF3-opt2 forces in one displaced cell for Γ phonons, 7 runs (9 atoms, 80 k-points): 79 s to 2.1 min each on 16 vCPUs, summing to 13 min."]}}